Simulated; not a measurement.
{"material": "amorphous SiO₂/largely crystalline HfO₂ with an oxide layer of 75% Eu and 25% Ga", "family": "dipole layers between amorphous silica and largely crystalline hafnia", "design": {"dopant": "Ga", "codopant": "Eu", "share": 75}, "added_cations_1e14_per_cm2": {"Eu": 5.44, "Ga": 1.81}, "method": "Learned potentials made this structure. NEP89 quenched the two films, and PET-MAD relaxed them, and then, with every mass set to 25 u, melted the middle of the stack at 5000 K, held it at 3200 K for 4.5 ps, cooled it to 1400 K in 9 ps and then to 100 K, and relaxed it. r²SCAN in VASP at 420 eV (PAW, Γ point, dipole correction) then relaxed it for up to 12 steps, towards 0.12 eV/Å. Atoms tagged 0 stayed where the potentials put them, and those tagged 2 moved as one body. A threshold shift is the vacuum step of a blank, which is the same stack with a layer of HfO₂, less this stack's. The learned potential is poor for open 4f shells, so it melted Y in place of Eu, and only the DFT relaxation tells the two apart. There Eu is trivalent, with its 4f electrons held in the core, so their levels are left out of the gap. Our DFT code has no PAW file of Eu, Gd or Yb with 4f in the core, so VASP calculated these cells. The undoped ones are our DFT code's.", "check_against_measurements": "This method missed its check: for six elements, differences between mean shifts were 0.32 V off, where 0.25 was allowed and predicting no change gives 0.44. That supports a large change's direction, and not its size. The other quantities are unchecked. No measured shift was compared for Eu. No measured shift was compared for Ga.", "limits": "There is no silicon channel, gate metal or fixed charge, and the layer was put at the interface by hand. The potentials have no explicit long-range electrostatics. PET-MAD's energies favour large dipoles more than r²SCAN's do, so it probably exaggerates differences between layers. The slab's free faces can set its gap. The melt's height is fixed by an assumed volume for each oxide, which the added thickness mostly repeats.", "note": "This is one small glass. Its step scatters from glass to glass by 0.6 to 1.2 V, depending on the layer, so only the mean of many is a prediction. A state's shares are of its weight inside VASP's PAW spheres, and another division would give other shares.", "zero_of_the_shifts": "The blank only adds HfO₂ to HfO₂, which should shift nothing, yet its vacuum step lies 0.26 ± 0.05 V from that of the stack with no layer, for an unknown cause. So the zero of these shifts is unsure by about that much, and those from the blank were mostly more negative than the measured ones.", "threshold_shift_of_all_cells_V": {"mean": -0.338, "standard_error": 0.074, "cells": 128, "mean_from_the_stack_with_no_layer": -0.073}, "r2SCAN": {"vacuum_step_hafnia_less_silica_eV": -0.708, "slab_gap_eV": 4.141, "highest_filled_state_shares": {"O": 0.86, "Si": 0.0, "Hf": 0.02, "Eu": 0.13, "Ga": 0.0}, "lowest_empty_state_shares": {"O": 0.15, "Si": 0.0, "Hf": 0.81, "Eu": 0.04, "Ga": 0.0}, "threshold_shift_V": 0.254, "largest_force_left_eV_per_angstrom": 0.282, "dopants": {"Eu": {"effective_coordination_number": 5.71, "oxygen_bond_angstrom": 2.36, "share_of_its_oxygens_on_Si": 0.41, "share_of_its_oxygens_on_Hf": 0.59}, "Ga": {"effective_coordination_number": 4.25, "oxygen_bond_angstrom": 1.903, "share_of_its_oxygens_on_Si": 0.14, "share_of_its_oxygens_on_Hf": 0.57}}, "Si_O_Si_bridges": 43, "oxygens_on_one_Si": 10, "O_O_bonds": 0}, "structure_from_the_learned_potentials": {"cell_angstrom": [10.5, 10.5, 29.0], "elements": "O O Si Si Si O O O Si O O Si O O Si O Si O Si Si O O O O O Si O Si O O O O Si O Si Si O O Si O O O O Si O O O O O O Si O O Si O O O O O O Si O Si O Si Si O O O Si Si O O O O O O O Hf O O Hf O Hf O Hf Hf O Hf O Hf Hf O O Hf O O O Hf O O O O O O Hf O O Hf O O Hf O O Hf O Hf O Hf O Hf Hf Hf O Hf O Hf O O O Hf O O O O O O O O O Hf O O Hf O O Eu Ga O O O O Eu Eu O Eu O O Eu Eu O O Ga O", "tags": "11100011100110011011101000011110000000100010011110101111001111101011100022111121112122111221121122212221122111211111211112212211121212112211111211111111111111111111", "positions_angstrom": [[6.229, 0.769, 10.728], [9.342, 0.449, 10.816], [0.866, 6.315, 10.827], [5.177, 0.056, 6.754], [10.236, 8.836, 7.14], [8.065, 0.122, 8.453], [2.132, 2.783, 12.624], [1.641, 10.037, 10.384], [4.668, 9.874, 16.181], [1.141, 4.42, 7.533], [4.697, 5.555, 5.573], [1.076, 3.156, 11.475], [7.672, 1.457, 12.782], [2.021, 5.082, 5.168], [1.091, 3.98, 5.967], [1.912, 7.429, 11.403], [6.105, 0.793, 12.343], [6.965, 6.523, 6.716], [8.959, 9.886, 9.62], [4.805, 4.228, 9.27], [1.105, 6.372, 9.232], [5.476, 10.496, 8.317], [8.092, 6.636, 9.136], [4.266, 1.364, 6.354], [8.49, 2.088, 6.724], [3.159, 6.142, 5.699], [2.283, 10.496, 5.383], [5.186, 1.067, 9.532], [1.118, 4.784, 11.286], [1.413, 2.232, 10.138], [5.408, 4.951, 10.574], [9.384, 10.019, 6.344], [2.674, 8.983, 5.897], [4.204, 9.258, 6.474], [2.622, 1.268, 6.367], [8.585, 3.684, 6.38], [8.774, 4.814, 7.56], [2.877, 6.382, 7.286], [2.169, 0.907, 9.579], [6.706, 0.15, 6.147], [2.934, 7.616, 5.015], [1.292, 8.655, 6.728], [1.357, 10.326, 15.546], [8.154, 0.487, 6.875], [1.854, 2.555, 5.788], [8.21, 8.733, 10.493], [3.21, 4.604, 9.176], [1.501, 9.402, 13.039], [5.198, 2.652, 9.236], [9.471, 7.399, 6.947], [5.856, 5.891, 11.83], [7.084, 4.106, 5.789], [7.447, 6.292, 11.67], [9.318, 1.344, 12.172], [5.452, 5.138, 13.19], [6.072, 9.74, 12.84], [10.009, 3.853, 5.534], [5.543, 4.683, 7.937], [3.693, 9.392, 11.944], [9.88, 6.8, 11.162], [8.379, 7.116, 10.641], [5.2, 7.374, 11.691], [2.127, 9.032, 11.597], [2.164, 1.002, 7.926], [4.908, 8.586, 12.72], [2.068, 5.464, 8.349], [2.92, 6.073, 15.349], [3.691, 0.853, 10.072], [0.398, 7.028, 15.161], [8.352, 6.4, 7.579], [6.032, 5.204, 6.463], [10.206, 9.215, 8.72], [9.336, 3.316, 22.34], [1.83, 10.177, 21.722], [9.993, 3.561, 18.504], [4.94, 1.728, 12.934], [4.546, 4.374, 16.617], [6.15, 2.785, 15.246], [3.273, 8.577, 22.17], [0.235, 8.494, 19.696], [7.667, 4.477, 20.342], [9.808, 10.407, 15.308], [9.915, 8.661, 23.985], [5.886, 3.74, 21.087], [1.861, 1.582, 23.647], [3.042, 1.541, 21.984], [7.587, 9.494, 18.188], [5.001, 5.722, 21.083], [1.97, 1.443, 16.859], [4.09, 3.359, 22.136], [8.648, 1.398, 22.136], [0.339, 10.494, 19.97], [9.43, 10.484, 18.445], [6.772, 4.733, 22.881], [5.922, 10.361, 21.012], [9.384, 5.664, 16.807], [9.727, 7.011, 22.099], [7.174, 7.724, 23.912], [5.898, 6.597, 22.96], [4.031, 10.302, 14.787], [9.841, 10.152, 21.845], [1.466, 3.533, 21.847], [1.942, 8.629, 23.8], [6.68, 1.894, 21.353], [9.084, 8.935, 14.211], [0.588, 6.903, 23.56], [1.684, 6.792, 21.862], [1.687, 1.674, 20.334], [6.039, 7.27, 19.886], [2.502, 4.971, 20.143], [1.854, 5.008, 23.87], [8.939, 1.886, 17.996], [8.259, 1.076, 15.957], [7.614, 6.975, 18.664], [8.939, 7.419, 15.423], [7.586, 9.176, 20.277], [8.681, 5.22, 22.101], [1.829, 6.11, 18.002], [1.039, 3.467, 19.786], [0.052, 1.756, 16.723], [1.249, 6.896, 19.799], [2.985, 5.153, 22.161], [0.473, 3.365, 23.541], [3.017, 8.22, 20.126], [8.344, 8.52, 22.507], [9.857, 1.4, 23.828], [3.575, 9.727, 18.82], [10.238, 5.44, 20.119], [8.822, 3.712, 14.676], [7.341, 10.314, 22.504], [3.706, 4.879, 18.386], [9.877, 5.191, 23.881], [3.689, 8.663, 16.809], [5.358, 8.368, 21.723], [7.381, 6.848, 21.501], [1.78, 0.001, 18.396], [3.903, 6.744, 23.222], [4.269, 0.001, 22.408], [7.17, 6.273, 15.472], [6.179, 9.378, 16.476], [8.698, 5.222, 18.726], [5.004, 3.562, 19.268], [7.056, 0.982, 18.411], [0.649, 10.25, 23.434], [2.219, 3.248, 18.047], [4.479, 7.898, 14.122], [2.552, 0.857, 13.612], [7.931, 4.651, 15.911], [8.943, 8.814, 16.755], [9.999, 2.765, 11.787], [4.883, 6.483, 18.348], [7.614, 3.711, 17.549], [4.388, 3.569, 14.208], [4.994, 6.674, 15.964], [4.217, 0.656, 20.066], [5.67, 2.45, 17.408], [4.214, 0.633, 17.225], [5.542, 9.116, 19.098], [2.272, 8.219, 14.887], [1.1, 5.227, 16.148], [10.049, 0.92, 13.549], [2.727, 2.384, 15.276], [7.768, 2.236, 14.597], [9.513, 1.676, 20.253]]}, "structure_after_r2SCAN": {"cell_angstrom": [10.5, 10.5, 29.0], "elements": "O O Si Si Si O O O Si O O Si O O Si O Si O Si Si O O O O O Si O Si O O O O Si O Si Si O O Si O O O O Si O O O O O O Si O O Si O O O O O O Si O Si O Si Si O O O Si Si O O O O O O O Hf O O Hf O Hf O Hf Hf O Hf O Hf Hf O O Hf O O O Hf O O O O O O Hf O O Hf O O Hf O O Hf O Hf O Hf O Hf Hf Hf O Hf O Hf O O O Hf O O O O O O O O O Hf O O Hf O O Eu Ga O O O O Eu Eu O Eu O O Eu Eu O O Ga O", "tags": "11100011100110011011101000011110000000100010011110101111001111101011100022111121112122111221121122212221122111211111211112212211121212112211111211111111111111111111", "positions_angstrom": [[6.26, 0.79, 10.672], [9.407, 0.451, 10.753], [0.854, 6.325, 10.772], [5.177, 0.056, 6.754], [10.236, 8.836, 7.14], [8.065, 0.122, 8.453], [2.194, 2.894, 12.57], [1.656, 10.005, 10.274], [4.68, 9.72, 15.948], [1.141, 4.42, 7.533], [4.697, 5.555, 5.573], [1.083, 3.179, 11.443], [7.711, 1.468, 12.663], [2.021, 5.082, 5.168], [1.091, 3.98, 5.967], [1.981, 7.372, 11.316], [6.136, 0.82, 12.286], [6.965, 6.523, 6.716], [8.961, 9.883, 9.604], [4.801, 4.229, 9.264], [1.069, 6.385, 9.176], [5.476, 10.496, 8.317], [8.104, 6.648, 9.132], [4.266, 1.364, 6.354], [8.49, 2.088, 6.724], [3.159, 6.142, 5.699], [2.283, 10.496, 5.383], [5.183, 1.077, 9.518], [1.058, 4.791, 11.209], [1.42, 2.217, 10.137], [5.431, 4.941, 10.559], [9.384, 10.019, 6.344], [2.674, 8.983, 5.897], [4.204, 9.258, 6.474], [2.622, 1.268, 6.367], [8.585, 3.684, 6.38], [8.774, 4.814, 7.56], [2.877, 6.382, 7.286], [2.177, 0.906, 9.559], [6.706, 0.15, 6.147], [2.934, 7.616, 5.015], [1.292, 8.655, 6.728], [1.362, 10.174, 15.385], [8.154, 0.487, 6.875], [1.854, 2.555, 5.788], [8.194, 8.754, 10.483], [3.205, 4.622, 9.191], [1.475, 9.339, 12.879], [5.169, 2.655, 9.203], [9.471, 7.399, 6.947], [5.882, 5.943, 11.762], [7.084, 4.106, 5.789], [7.49, 6.278, 11.653], [9.347, 1.318, 12.109], [5.422, 5.294, 13.145], [6.094, 9.75, 12.74], [10.009, 3.853, 5.534], [5.543, 4.683, 7.937], [3.7, 9.39, 11.788], [9.905, 6.878, 11.143], [8.392, 7.145, 10.632], [5.288, 7.438, 11.505], [2.142, 8.988, 11.464], [2.164, 1.002, 7.926], [4.923, 8.612, 12.565], [2.068, 5.464, 8.349], [2.88, 5.699, 14.934], [3.692, 0.876, 10.076], [0.333, 6.72, 14.873], [8.352, 6.4, 7.579], [6.032, 5.204, 6.463], [10.206, 9.215, 8.72], [9.306, 3.185, 22.047], [1.8, 10.045, 21.428], [10.0, 3.472, 18.199], [4.968, 1.751, 12.858], [4.534, 4.243, 16.378], [6.455, 3.106, 15.015], [3.242, 8.446, 21.876], [0.259, 8.344, 19.427], [7.635, 4.357, 20.08], [9.805, 10.256, 15.236], [9.884, 8.529, 23.691], [5.867, 3.609, 20.824], [1.83, 1.45, 23.353], [3.011, 1.409, 21.69], [7.594, 9.31, 17.969], [4.972, 5.578, 20.824], [1.957, 1.258, 16.704], [4.06, 3.227, 21.842], [8.617, 1.266, 21.842], [0.329, 10.328, 19.703], [9.402, 10.327, 18.221], [6.741, 4.602, 22.587], [5.908, 10.228, 20.732], [9.308, 5.605, 16.615], [9.696, 6.879, 21.806], [7.143, 7.592, 23.618], [5.868, 6.466, 22.666], [4.15, 10.285, 14.568], [9.811, 10.02, 21.551], [1.435, 3.401, 21.553], [1.911, 8.497, 23.506], [6.668, 1.771, 21.066], [9.203, 8.815, 14.044], [0.557, 6.772, 23.266], [1.654, 6.661, 21.568], [1.651, 1.545, 20.049], [5.983, 7.116, 19.623], [2.474, 4.848, 19.861], [1.823, 4.876, 23.576], [8.914, 1.757, 17.848], [8.216, 0.963, 15.792], [7.556, 6.86, 18.409], [8.943, 7.25, 15.197], [7.574, 9.033, 20.04], [8.65, 5.089, 21.808], [1.807, 5.921, 17.686], [1.004, 3.338, 19.516], [0.041, 1.548, 16.602], [1.247, 6.731, 19.491], [2.954, 5.022, 21.867], [0.442, 3.234, 23.247], [3.012, 8.045, 19.852], [8.313, 8.388, 22.213], [9.826, 1.269, 23.535], [3.583, 9.544, 18.564], [10.22, 5.319, 19.844], [9.133, 3.65, 14.698], [7.31, 10.182, 22.211], [3.659, 4.735, 18.118], [9.847, 5.06, 23.588], [3.673, 8.51, 16.535], [5.327, 8.237, 21.429], [7.345, 6.72, 21.223], [1.786, -0.2, 18.191], [3.872, 6.612, 22.928], [4.238, -0.13, 22.114], [7.181, 6.173, 15.2], [6.179, 9.187, 16.255], [8.676, 5.106, 18.471], [4.979, 3.435, 19.005], [7.047, 0.809, 18.218], [0.618, 10.119, 23.141], [2.198, 3.089, 17.814], [4.421, 7.861, 13.905], [2.596, 0.797, 13.436], [7.77, 4.472, 15.663], [8.963, 8.657, 16.539], [10.027, 2.754, 11.777], [4.819, 6.34, 18.108], [7.614, 3.586, 17.404], [4.218, 3.696, 14.06], [5.008, 6.553, 15.688], [4.182, 0.489, 19.794], [5.677, 2.304, 17.146], [4.197, 0.447, 17.016], [5.537, 8.966, 18.85], [2.153, 7.97, 14.657], [0.932, 4.808, 15.848], [10.02, 0.873, 13.502], [2.68, 2.272, 15.17], [8.006, 2.213, 14.448], [9.512, 1.575, 19.963]]}, "run_times": ["melt and quench of 2 cells with the learned potential PET-MAD, 64 runs (164 atoms): 2,820 to 4,438 s each on 4 vCPUs (AMD EPYC, Intel Xeon).", "r²SCAN relaxation in VASP, 128 runs (164 atoms): 998 to 4,667 s each on 16 vCPUs (AMD EPYC, Intel Xeon).", "HSE06 single point in VASP, 4 runs (164 atoms): 1,735 to 1,908 s each on 16 vCPUs (AMD EPYC, Intel Xeon)."]}